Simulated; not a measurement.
{"formula": "(NH4)2ZnF4", "space_group": "P2_1/c", "property": "band gap", "method": {"name": "HSE06, without phonons or spin–orbit coupling, but for the values that name the coupling", "program": "dft"}, "notes": ["Coordinates of k are in the reciprocal axes of the conventional cell."], "values": {"band_gap_eV": 6.73, "gap_type": "direct", "valence_top_at": "Γ", "conduction_bottom_at": "Γ", "least_direct_gap_eV": 6.73, "band_gap_with_spin_orbit_eV": 6.73}, "structure": {"cell": {"a": 7.232, "b": 5.786, "c": 5.73, "beta": 108.91}, "sites": [["N", "4e", 0.3086, 0.0057, 0.6277], ["H", "4e", 0.2054, 0.5885, 0.1764], ["H", "4e", 0.2933, 0.5258, 0.9457], ["H", "4e", 0.2843, 0.1802, 0.6421], ["H", "4e", 0.4487, 0.531, 0.2388], ["Zn", "2a", 0, 0, 0], ["F", "4e", 0.0169, 0.7319, 0.2389], ["F", "4e", 0.294, 0.0204, 0.1342]], "relaxed_in": "r²SCAN+rVV10", "starting_structure": "a guess, made by putting other elements into another crystal's structure, and relaxing or resizing it with learned potentials"}, "ground_state": {"method": "r²SCAN+rVV10", "program": "dft", "energy_above_hull_meV_per_atom": 0, "band_gap_eV": 4.91, "magnetic_order": "none"}, "notes_on_the_results": {"notes": ["The valence bands are as high at the zone-boundary point k = (0.5, 0, 0), to within 0.01 eV.", "Spin–orbit coupling doesn't change the gap in r²SCAN on this structure, and so is taken not to change HSE06's."], "on_the_method": {"known_error": "In our tests on 19 halides to which it gave over 6 eV, HSE06 was 2 eV narrower than the measured gap on average."}}, "run_times": {"this_property": ["HSE06 single point with band energies (30 atoms, 24 k-points, bands at 2 k-points): 12 s on 16 vCPUs (Intel Xeon).", "r²SCAN single point (30 atoms, 48 k-points): 12 s on 4 vCPUs (Intel Xeon).", "r²SCAN single point (30 atoms, 160 k-points): 9 s on 16 vCPUs (Intel Xeon).", "r²SCAN single point with band energies, 2 runs (30 atoms, 48 k-points): 6 s (bands at 20 k-points) and 9 s (bands at 113 k-points) on 16 vCPUs (Intel Xeon).", "r²SCAN+SOC single point with band energies (30 atoms, 48 k-points, with a search for the band edges over many further k-points): 7 s on 16 vCPUs (AMD EPYC).", "Together these used 12 vCPU-minutes.", "Of these, the runs added for a study of the band edges with spin–orbit coupling (methods run: r²SCAN, r²SCAN+SOC) used 9.1 vCPU-minutes.", "A calculation may also rest on runs that weren't added for it."]}}